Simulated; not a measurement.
{"formula": "Ta2O5", "space_group": "Pmma", "property": "surface energy and band edges", "of": {"face": "(1 0 2)", "terminations": ["O, with Ta (out of TaO) at 0.19 Å, O at 0.92 Å, O (out of TaO) at 1.97 Å and TaO at 2.51 Å beneath it as cut", "O, with Ta (out of TaO) at 0.20 Å, O at 0.92 Å, TaO3 at 1.09 Å, O (out of TaO) at 1.97 Å and TaO at 2.51 Å beneath it as cut"]}, "method": {"name": "r²SCAN on a slab", "program": "dft"}, "notes": ["The cut isn't flat, but goes round some atoms.", "The cut breaks 18.0 Ta–O (1.99 to 2.50 Å) bonds per nm², for the two new faces together.", "The slab's two sides differ, so its energy and stress are their means, and any pair of numbers is in the order of the terminations.", "The slab is bare and stoichiometric. A learned potential (PET-OMat) chose its cut.", "The values leave out spin–orbit coupling.", "The remaining notes are on the crystal's structure and ground state.", "The gap in r²SCAN is typically 20 to 30% too narrow, by our tests."], "caution": "Some of these results are doubtful; see the notes after them.", "values": {"mean_surface_energy_J_per_m2": null, "ionisation_energy_eV": null, "electron_affinity_eV": null}, "structure": {"cell": {"a": 7.337, "b": 3.841, "c": 6.178}, "sites": [["Ta", "2a", 0, 0, 0], ["Ta", "2e", 0.25, 0, 0.4677], ["O", "2b", 0, 0.5, 0], ["O", "2e", 0.25, 0, 0.1238], ["O", "2f", 0.25, 0.5, 0.4335], ["O", "4i", 0.0644, 0, 0.6871]], "relaxed_in": "r²SCAN", "starting_structure": "a calculated one from the Materials Project", "slab": {"atoms": 84, "thickness_A": 17.1, "surface_cell": {"a": 3.84, "b": 15.92, "gamma": 90.0}}}, "ground_state": {"method": "r²SCAN", "program": "dft", "energy_above_hull_meV_per_atom": 43, "magnetic_order": "none"}, "notes_on_the_results": {"notes": ["As cut, the slab has an electric field inside, from a polar cut or from charge that passes between its sides, and it wasn't relaxed. Another termination of this face needn't have one. Such a field tilts a slab's levels, and makes its energy depend on its thickness. So its figures are unreliable, and none is given as a value.", "The remaining notes are on the crystal's structure and ground state.", "The crystal lies 43 meV per atom above another structure of this formula, one built by analogy with a form of Nb₂O₅, in space group C2/c.", "Another structure of this formula, one from the Materials Project in space group C2/m, lies 29 meV per atom below the crystal."], "on_the_method": {"known_error": "None applies, since it gives no value."}}, "run_times": {"this_property": ["The learned potential PET-OMat, first guess at the structure, which DFT may not use (14 atoms): 14 s on 4 vCPUs (Intel Xeon).", "The learned potential PET-OMat, screening and relaxations of candidate slabs, 4 runs (at most 128 atoms): from 84 s (1 face) to 10 min (14 faces) on 16 vCPUs, summing to 16 min.", "r²SCAN single point, 19 runs: from 19 s (84 atoms, 4 k-points, cell with vacuum) to 7.5 min (112 atoms, 48 k-points, cell with vacuum) on 16 vCPUs (AMD EPYC), summing to 29 min.", "r²SCAN single point, 4 runs: from 10 s (14 atoms, 60 k-points) to 21 s (28 atoms, 54 k-points) on 4 vCPUs (AMD EPYC), summing to 53 s.", "r²SCAN relaxation in a fixed cell, 8 runs (cell with vacuum): from 42 s (84 atoms, 5 k-points, 8 steps) to 3.2 min (112 atoms, 6 k-points, 16 steps) on 16 vCPUs (AMD EPYC), summing to 14 min.", "r²SCAN single point with band energies, 4 runs (6 k-points, cell with vacuum): from 89 s (126 atoms, bands at 15 k-points) to 3.0 min (168 atoms, bands at 15 k-points) on 16 vCPUs (AMD EPYC), summing to 8.4 min.", "r²SCAN single point with band energies, 2 runs (14 atoms, bands at 1 k-point): 7 s (54 k-points) and 8 s (72 k-points) on 4 vCPUs (AMD EPYC).", "HSE06 single point with band energies (14 atoms, 72 k-points, bands at 1 k-point): 17 s on 16 vCPUs (AMD EPYC).", "HSE06 single point, 3 runs (4 k-points, cell with vacuum): from 88 s (70 atoms) to 6.5 min (112 atoms) on 16 vCPUs (AMD EPYC), summing to 12 min.", "Together these used 21 vCPU-hours.", "These runs were for 5 cuts of its faces together."]}}